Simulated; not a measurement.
{"formula": "PbNbF7", "space_group": "P2_1/m", "property": "effective masses", "method": {"name": "r²SCAN without spin–orbit coupling or phonons, as the bare bands' conductivity masses, averaged over each edge's carriers at 300 K", "program": "The DFT code and BoltzTraP2 26.3.1"}, "notes": ["A carrier's mass is the harmonic mean over directions.", "The distance to the next band is the least at one k-point, among the states within 0.1 eV of the edge.", "Spin–orbit coupling on its heavy atoms can change the masses markedly.", "Coordinates of k are in the reciprocal axes of the conventional cell.", "The remaining notes are on the crystal's structure and ground state.", "The gap of a halide in r²SCAN is typically 25 to 35% too narrow, by our tests.", "With spin–orbit coupling a gap in r²SCAN is usually too narrow, so it needn't be nearer the real one than the gap without."], "caution": "Some of these results are doubtful; see the notes after them.", "structure": {"cell": {"a": 4.896, "b": 7.315, "c": 6.802, "beta": 93.96}, "sites": [["Pb", "2e", 0.0117, 0.25, 0.3235], ["Nb", "2e", 0.4637, 0.25, 0.7855], ["F", "2e", 0.1615, 0.25, 0.948], ["F", "2e", 0.5926, 0.25, 0.5121], ["F", "2e", 0.6391, 0.25, 0.0543], ["F", "4f", 0.1943, 0.0774, 0.6396], ["F", "4f", 0.3293, 0.5301, 0.2101]], "relaxed_in": "r²SCAN", "starting_structure": "a calculated one from the Open Quantum Materials Database"}, "values": {"electron_mass_mₑ": 7.0, "electron_masses_by_direction_mₑ": {"along [10−1]": 3.1, "along b": 18, "at 19° from [101]": 20}, "electron_density_of_states_mass_mₑ": 13, "effective_density_of_conduction_states_at_300_K_per_cm3": 1.2e+21, "conduction_bottom_at": "zone-boundary point k = (0.5, 0, −0.5)", "distance_to_the_next_conduction_band_eV": 0.0, "hole_mass_mₑ": 2.7, "hole_masses_by_direction_mₑ": {"at 6° from [10−1]": 1.5, "at 25° from [101]": 3.9, "along b": 5.7}, "hole_density_of_states_mass_mₑ": 4.4, "effective_density_of_valence_states_at_300_K_per_cm3": 2.3e+20, "valence_top_at": "zone-boundary point k = (0, 0, 0.5)", "distance_to_the_next_valence_band_eV": 0.03}, "ground_state": {"method": "r²SCAN", "program": "dft", "energy_above_hull_meV_per_atom": 0, "magnetic_order": "none"}, "notes_on_the_results": {"on_the_method": {"known_error": "We have no test on bands as narrow as its electrons', whose masses depend strongly on the functional, and whose real carriers often hop as small polarons, while in our tests the holes' masses of nine semiconductors were 13% off HSE06's."}}, "run_times": {"this_property": ["r²SCAN single point with band energies, 6 runs (18 atoms, 40 k-points): from 6 s (bands at 113 k-points) to 20 s (bands at 320 k-points) on 16 vCPUs, summing to 78 s.", "r²SCAN single point with band energies (18 atoms, 40 k-points, bands at 2 k-points): 10 s on 4 vCPUs (Intel Xeon).", "BoltzTraP2, band interpolation and Boltzmann transport (18 atoms, 6 bands, 694 irreducible k-points): 43 s on 4 vCPUs (AMD EPYC).", "Together these used 24 vCPU-minutes."]}}